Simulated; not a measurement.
{"series": "As in place of the Si on the dangling bonds in a stack of SiO₂ on strained Si₀.₇₅Ge₀.₂₅(110)", "what_changes": "the site", "about": "These values are gathered from the members' own records, and the series may have further members that aren't given here. A pair of members is compared in the methods that have both. The methods disagree on it if two put it in opposite orders, each by more than any stated margin, and it's otherwise too close to tell if one is within that margin. Signs are counted likewise. A percentage is null where the mean size is within the margin. Agreement between methods doesn't show that they're right.", "quantities": [{"quantity": "the energy that passivation takes up, in eV, with atoms exchanged with their elements and the Fermi level at mid-gap in Si₀.₇₅Ge₀.₂₅", "methods_and_checks": ["Plane-wave PAW DFT, with waves that fade out about a cutoff of 510 eV and end at 561, the one k-point (¼, ¼, ¼) and 0.01 eV of Gaussian smearing. The meta-GGA r²SCAN and the screened hybrid HSE06 each relaxed all the atoms, at a fixed lattice. The learned potential PET-MAD proposed the forms. Each defect is in its lowest held charge, and a group such as OH is whole unless a note says otherwise. A layer's band edges are calculated apart, in the same functional on a k-mesh, and lined up by the potential at its inner atoms. They are the bulk material's, and lack a thin layer's confinement, though a monolayer's are those of the lone sheet. A crystal's have r²SCAN's shift from spin–orbit coupling, which nothing else has, and a glass's lie in the tails of its bands. Against 10 measured activation energies of H₂'s reaction with dangling bonds and of the H's loss, with zero-point terms, HSE06 was 0.35 eV off on average (16% of their size). That missed our marks, but beat predicting no change between like cases. The others' mean misses were: HISS 0.36 eV (17%), r²SCAN 0.39 eV (18%). At the Si and Ge of a channel, its barriers counted from H₂ in the gas were on average 0.33 eV too low (21%), and its energies to free an H atom 0.48 eV too high (18%). Some of the measured barriers count from H₂ dissolved in the oxide, which could move that first error by 0.1 eV (6%) either way. Those are all in Si, SiGe, SiC or SiO₂, and no other material's, passivant's or step's energy was checked. r²SCAN's anharmonic X–H stretches were on average 2.6% from 12 measured ones, some of them on free surfaces. That failed our check, as it did no better between like cases than predicting no change. Against 10 measured levels of dangling bonds at Si and SiC under SiO₂, HSE06 was 0.58 eV off on average (28% of the gap). That failed our check, as it did no better between like cases than predicting no change. On Si its +1/0 levels were on average 0.31 eV too low (28%), and its 0/−1 levels 0.13 eV too high (12%). On SiC those of a C adatom over a second-layer C, which may not be the measured centre, were 2.01 eV too high (62%). Against 46 measured levels of main-group defects in bulk crystals, placed in the middle of such stacks' channels, HSE06 gave a value for 43, and was 0.13 eV off on average (7% of the gap). That missed our marks, but beat predicting no change between like cases. Against 24 measured levels of transition metals placed likewise, HSE06 was 0.18 eV off on average (13% of the gap). That passed our check. Against 9 measured levels in insulators, which are less surely assigned, HSE06 gave a value for 7, and was 0.54 eV off on average (8% of the insulator's calculated gap), mostly too low. That missed our marks, but beat predicting no change between like cases. Against 36 measured valence offsets at insulators, HSE06 was 0.73 eV off on average (36% of their size), mostly too low. That missed our marks, but beat predicting no change between like cases. HSE06's isotropic hyperfine couplings were a median of 22% from 9 measured ones. That missed our marks, but beat predicting no change between like cases."], "members": [{"member": "a dangling bond on Si, backed by three O, at H127, 4.3 Å into the amorphous SiO₂ from interface 2, strained Si₀.₇₅Ge₀.₂₅(110) under SiO₂", "note": "At mid-gap HSE06 has the charge +1 when bare, and 0 with the passivant. Bare: In r²SCAN the search found a lower electronic state for charge −1, whose energy is given without a relaxation of its own.", "HSE06": 1.82, "HISS": 2.11, "r²SCAN": 1.87}, {"member": "a dangling bond on Si, backed by two O and one Si, at H123, 1.4 Å into the amorphous SiO₂ from interface 1, strained Si₀.₇₅Ge₀.₂₅(110) under SiO₂", "HSE06": 1.18, "HISS": 1.29, "r²SCAN": 1.28}], "agreement": {"margin": 0.05, "all methods": {"on_each_member's_sign": {"agree": 2, "disagree": 0}, "on_each_pair's_order": {"agree": 1, "disagree": 0}}, "HISS against HSE06": {"on_each_member's_sign": {"agree": 2, "disagree": 0}, "on_each_pair's_order": {"agree": 1, "disagree": 0}, "mean_difference": 0.2, "mean_absolute_difference_as_percent_of_the_mean_size": 13.3, "mean_absolute_difference_in_changes_between_members_as_percent_of_their_mean_size": 28.1}, "r²SCAN against HSE06": {"on_each_member's_sign": {"agree": 2, "disagree": 0}, "on_each_pair's_order": {"agree": 1, "disagree": 0}, "mean_difference": 0.075, "mean_absolute_difference_as_percent_of_the_mean_size": 5.0, "mean_absolute_difference_in_changes_between_members_as_percent_of_their_mean_size": 7.8}}}]}